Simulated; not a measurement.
{"formula": "BaAgF6", "space_group": "P-1", "property": "band gap", "method": {"name": "HSE06, without phonons or spin–orbit coupling", "program": "dft", "known_error": "We have no test on such magnets, and in our tests on 44 magnetic insulators of 3d metals HSE06 missed the measured gap by 0.7 eV on average."}, "notes": ["Whether the gap is direct is judged in the zone of the magnetic cell, which is twice as large as the crystal's primitive cell and folds its bands.", "The remaining notes are on the crystal's structure and ground state.", "r²SCAN can choose the wrong magnetic order, or give one to a crystal that really has none."], "structure": {"cell": {"a": 4.714, "b": 4.982, "c": 5.074, "alpha": 96.58, "beta": 98.62, "gamma": 98.28}, "sites": [["Ag", "1a", 0, 0, 0], ["Ba", "1h", 0.5, 0.5, 0.5], ["F", "2i", 0.067, 0.7573, 0.6559], ["F", "2i", 0.2308, 0.3328, 0.9407], ["F", "2i", 0.3413, 0.9388, 0.2304]], "relaxed_in": "r²SCAN", "starting_structure": "a calculated one from the Open Quantum Materials Database"}, "values": {"band_gap_eV": 2.18, "gap_type": "indirect", "least_direct_gap_eV": 2.26, "sizes_of_the_largest_moments_within_atomic_spheres_μB": {"Ag": 0.38, "F": 0.23}}, "ground_state": {"method": "r²SCAN", "program": "dft", "energy_above_hull_meV_per_atom": 0, "band_gap_eV": 0.72, "magnetic_order": "antiferromagnetic"}, "run_times": {"this_property": ["HSE06 single point with band energies (16 atoms, 32 k-points, bands at 8 k-points, spin-polarised): 47 s on 16 vCPUs (AMD EPYC)."]}}